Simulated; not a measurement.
{"material": "Ti₂AlC on Si(110)", "family": "metallic compounds on silicon and germanium", "design": {"semiconductor": "Si", "face": "(110)", "contact": "Ti2AlC"}, "name": "Ti₂AlC on Si(110)", "semiconductor": "Si", "semiconductor_face": "(110)", "contact": "Ti2AlC", "contact_structure": "MAX phase", "contact_space_group": "P6_3/mmc", "spin": "none, so any magnetic order is left out", "terminating_element": null, "segregated_element": null, "method": "Periodic cells of alternating semiconductor and contact, each with two interfaces and its own orientation of the contact, which takes the strain. The learned potential PET-MAD chose each cell's endings and arrangement. Our DFT code then relaxed all but the semiconductor's middle in r²SCAN (PAW, 480 eV). A barrier joins r²SCAN's Fermi level to the bulk's HSE06 band edges through the electrostatic potential in that middle, with spin–orbit coupling in the valence edge. It and the interface energy are means of the cell's two interfaces. The interface energy is against the bulk semiconductor and the strained contact, whose strain energy is the learned potential's, at the chemical potentials given, which are in the middle of any range that is left free, and against the pure element for any added atoms. That with no reservoir has each cell at the potentials that favour it least, of those that the two crystals allow. A relaxation has settled once its forces are under 0.12 eV/Å and the next step promises under 0.03 eV, or once they are under 0.35 eV/Å and two steps have gained under 0.03 eV.", "check_against_measurements": {"summary": "This method failed its comparison with measurements on such contacts. Against published barriers of 12 compound contacts on Si and Ge, half of them sputtered nitrides and most with one reading, it was 0.30 eV off (root mean square). The difference between two contacts was 0.36 eV off, which is worse than the 0.26 eV of predicting none, and had the right sign in only 7 of 18 pairs that differ by 0.2 eV or more. Three of the nitrides, including the worst miss, had an amorphous layer at the interface, which the calculation lacks, but it fails without them too. SiGe and interface energies are unchecked. So these values are this method's, and aren't known to be a real contact's.", "properties": {}}, "notes": ["every interface is clean and at 0 K; the search lets the outer 3 to 4 Å of each crystal mix, which for a reactive metal can take up most or all of the contact, as that may be only 11 Å thick", "the search is short and can miss the lowest arrangement, and the barriers have no image lowering or band bending", "the k-mesh is shifted to leave out the zone's centre, so states at a band's very edge aren't sampled; a negative barrier means that the Fermi level lies in the band, and its size is rough", "VASP supplied the band edges' small steps from the k-mesh to the true extrema, and the spin–orbit shift"], "caution": "Some of these results are doubtful; see the notes after them.", "electron_barrier_eV": 0.35, "hole_barrier_eV": 0.77, "hse06_band_gap_eV": 1.12, "interface_energy_J_per_m2": -0.2, "interface_energy_with_no_reservoir_J_per_m2": 1.07, "values_are": "means over the cells", "cells_without_a_result": 0, "barrier_standard_error_eV": 0.14, "barrier_standard_error_is": "from the 0.14 eV by which such a contact's cells usually scatter", "chemical_potentials_against_the_elements_eV": {"Si": 0.0, "Ti": -0.55, "Al": -1.1, "C": -1.1}, "cells": [{"contact_face": "(0001)", "contact_strains_percent": [2.8, 0.7], "area_angstrom2": 83.7, "formula": "C30Al20Si105Ti62", "electron_barrier_eV": 0.35, "hole_barrier_eV": 0.77, "interface_energy_J_per_m2": -0.2, "rough_electron_barriers_at_the_semiconductors_upper_and_lower_faces_from_the_field_in_its_middle_eV": [0.41, 0.29], "k_mesh": [6, 2, 1], "largest_force_eV_per_angstrom": 0.1, "relaxation_settled": true, "thickest_mixed_layer_angstrom": 0.5, "contact_atoms": 112, "contact_atoms_over_3.6_angstrom_from_the_semiconductors": 78, "structure_from_the_learned_potential": {"lattice_angstrom": [[0.0, 5.44, 0.0], [-15.386, 0.0, 0.0], [5.761, 1.069, 43.384]], "species": ["Ti", "Ti", "Ti", "Ti", "Ti", "Ti", "Ti", "Ti", "Ti", "Ti", "C", "C", "C", "C", "C", "C", "C", "C", "C", "C", "Ti", "Ti", "Ti", "Ti", "Ti", "Ti", "Ti", "Ti", "Ti", "Ti", "Si", "Si", "Si", "Si", "Si", "Si", "Si", "Si", "Ti", "Si", "Si", "Si", "Si", "Si", "Si", "Si", "Si", "Si", "Si", "Si", "Si", "Si", "Si", "Si", "Si", "Si", "Si", "Si", "Si", "Si", "Si", "Si", "Si", "Si", "Si", "Si", "Si", "Si", "Si", "Si", "Si", "Si", "Si", "Si", "Si", "Si", "Si", "Si", "Si", "Si", "Si", "Si", "Si", "Si", "Si", "Si", "Si", "Si", "Si", "Si", "Si", "Si", "Si", "Si", "Si", "Si", "Si", "Si", "Si", "Si", "Si", "Si", "Si", "Si", "Si", "Si", "Si", "Si", "Si", "Si", "Si", "Si", "Si", "Si", "Si", "Si", "Si", "Si", "Si", "Si", "Si", "Si", "Si", "Si", "Si", "Si", "Si", "Ti", "Si", "Si", "Si", "Si", "Si", "Si", "Si", "Si", "Si", "Ti", "Ti", "Ti", "Ti", "Ti", "Ti", "Ti", "Ti", "Ti", "Ti", "C", "C", "C", "C", "C", "C", "C", "C", "C", "C", "Ti", "Ti", "Ti", "Ti", "Ti", "Ti", "Ti", "Ti", "Ti", "Ti", "Al", "Al", "Al", "Al", "Al", "Al", "Al", "Al", "Al", "Al", "Ti", "Ti", "Ti", "Ti", "Ti", "Ti", "Ti", "Ti", "Ti", "Ti", "C", "C", "C", "C", "C", "C", "C", "C", "C", "C", "Ti", "Ti", "Ti", "Ti", "Ti", "Ti", "Ti", "Ti", "Ti", "Ti", "Al", "Al", "Al", "Al", "Al", "Al", "Al", "Al", "Al", "Al"], "cartesian_positions_angstrom": [[-8.857, 4.409, -16.079], [-4.237, 1.662, -16.082], [-2.686, 4.411, -16.07], [-5.772, 4.387, -16.071], [-1.141, 1.682, -16.057], [-7.31, 1.663, -16.067], [-10.412, 1.693, -16.049], [-14.992, 4.439, -16.02], [-11.948, 4.438, -16.019], [-13.466, 1.699, -15.99], [-2.698, 2.57, -14.984], [-8.855, 2.581, -14.978], [-5.777, 2.586, -14.973], [-4.24, 5.29, -14.969], [-7.29, 5.277, -14.962], [-10.389, 5.348, -14.928], [-1.163, 5.348, -14.895], [-15.009, 2.598, -14.888], [-11.931, 2.603, -14.88], [-13.465, 5.366, -14.834], [-1.188, 3.512, -13.855], [-10.36, 3.547, -13.832], [-4.216, 3.448, -13.817], [-8.801, 0.741, -13.798], [-2.732, 0.786, -13.784], [-7.358, 3.444, -13.774], [-13.477, 3.563, -13.742], [-5.741, 0.789, -13.76], [-15.037, 0.796, -13.686], [-11.88, 0.798, -13.67], [-9.694, 2.14, -11.832], [-1.638, 2.232, -11.794], [-6.891, 4.925, -11.739], [-11.842, 4.067, -11.736], [-4.447, 4.872, -11.724], [-5.71, 2.762, -11.706], [-15.274, 3.986, -11.669], [-13.505, 2.288, -11.576], [-9.479, 4.906, -11.368], [-15.371, 5.286, -9.664], [-1.859, 1.315, -9.664], [-11.535, 5.283, -9.644], [-9.649, 1.389, -9.61], [-3.894, 0.169, -9.598], [-5.748, 1.633, -9.6], [-13.449, 1.203, -9.555], [-7.608, 0.166, -9.557], [-1.919, 2.714, -7.743], [-3.824, 4.14, -7.734], [-7.684, 4.141, -7.697], [-13.463, 2.644, -7.678], [-9.603, 2.739, -7.681], [-15.369, 4.02, -7.692], [-11.558, 4.017, -7.673], [-5.758, 2.835, -7.636], [-13.465, 1.327, -5.748], [-9.617, 1.354, -5.769], [-5.757, 1.376, -5.777], [-1.916, 1.372, -5.788], [-11.539, -0.016, -5.776], [-7.692, 0.024, -5.757], [-3.829, 0.013, -5.776], [-0.006, -0.019, -5.785], [-11.539, 4.08, -3.846], [-7.693, 4.08, -3.846], [-3.846, 4.08, -3.846], [0.0, 4.08, -3.846], [-9.616, 2.72, -3.846], [-5.77, 2.72, -3.846], [-1.923, 2.72, -3.846], [-13.462, 2.72, -3.846], [-9.616, 1.36, -1.923], [-5.77, 1.36, -1.923], [-1.923, 1.36, -1.923], [-13.462, 1.36, -1.923], [-7.693, 0.0, -1.923], [-3.846, 0.0, -1.923], [0.0, 0.0, -1.923], [-11.539, 0.0, -1.923], [-7.693, 4.08, 0.0], [-3.846, 4.08, 0.0], [0.0, 4.08, 0.0], [-11.539, 4.08, 0.0], [-5.77, 2.72, 0.0], [-1.923, 2.72, 0.0], [-13.462, 2.72, 0.0], [-9.616, 2.72, 0.0], [-5.77, 1.36, 1.923], [-1.923, 1.36, 1.923], [-13.462, 1.36, 1.923], [-9.616, 1.36, 1.923], [-3.846, 0.0, 1.923], [0.0, 0.0, 1.923], [-11.539, 0.0, 1.923], [-7.693, 0.0, 1.923], [-3.846, 4.08, 3.846], [0.0, 4.08, 3.846], [-11.539, 4.08, 3.846], [-7.693, 4.08, 3.846], [-1.923, 2.72, 3.846], [-13.462, 2.72, 3.846], [-9.616, 2.72, 3.846], [-5.77, 2.72, 3.846], [-1.909, 1.373, 5.798], [-13.483, 1.375, 5.799], [-9.626, 1.346, 5.748], [-5.766, 1.346, 5.748], [-0.004, -0.014, 5.827], [-11.562, 0.009, 5.759], [-7.697, 0.01, 5.74], [-3.832, 0.008, 5.76], [-7.699, 4.074, 7.628], [-11.524, 4.064, 7.656], [-3.873, 4.06, 7.656], [-9.611, 2.721, 7.642], [-5.789, 2.72, 7.643], [-13.451, 2.717, 7.756], [-1.946, 2.714, 7.754], [-15.391, 4.068, 7.801], [-7.704, 0.013, 9.517], [-3.946, 5.401, 9.568], [-11.46, 5.406, 9.567], [-5.814, 1.384, 9.564], [-9.591, 1.388, 9.564], [-2.01, 1.304, 9.658], [-13.396, 1.309, 9.661], [-0.016, 5.201, 9.897], [-15.388, 1.81, 11.5], [-7.701, 4.279, 11.524], [-9.441, 2.597, 11.575], [-5.965, 2.593, 11.575], [-11.376, 4.264, 11.602], [-4.024, 4.258, 11.602], [-2.664, 2.198, 11.747], [-12.728, 2.199, 11.747], [-14.083, 4.37, 11.832], [-1.325, 4.362, 11.834], [-6.118, 0.041, 13.6], [-9.284, 0.041, 13.6], [-7.701, 2.769, 13.636], [-12.429, 0.068, 13.728], [-4.507, 2.752, 13.706], [-2.972, 0.066, 13.729], [-10.893, 2.755, 13.708], [-15.393, 0.014, 13.917], [-13.938, 2.756, 13.929], [-1.462, 2.755, 13.931], [-7.7, 0.937, 14.715], [-6.141, 3.686, 14.774], [-9.258, 3.686, 14.775], [-4.605, 0.94, 14.808], [-10.794, 0.941, 14.808], [-3.059, 3.682, 14.947], [-12.341, 3.683, 14.948], [-13.865, 0.941, 15.03], [-1.536, 0.94, 15.029], [-15.393, 3.678, 15.102], [-7.7, 4.591, 15.896], [-6.175, 1.857, 15.912], [-9.224, 1.857, 15.912], [-4.648, 4.59, 15.968], [-10.752, 4.591, 15.969], [-12.276, 1.847, 16.066], [-3.124, 1.846, 16.066], [-13.82, 4.585, 16.156], [-1.58, 4.584, 16.156], [-15.393, 1.842, 16.186], [-9.214, 0.061, 18.231], [-7.703, 2.773, 18.218], [-12.245, 0.061, 18.307], [-10.727, 2.777, 18.263], [-15.397, 0.04, 18.359], [-13.799, 2.762, 18.343], [-3.162, 0.06, 18.307], [-1.608, 2.761, 18.343], [-6.192, 0.06, 18.231], [-4.679, 2.777, 18.262], [-9.236, 1.857, 20.531], [-7.706, 4.577, 20.526], [-12.303, 1.857, 20.55], [-10.767, 4.576, 20.542], [-15.398, 1.857, 20.55], [-13.847, 4.576, 20.55], [-3.108, 1.856, 20.55], [-1.564, 4.576, 20.55], [-6.175, 1.857, 20.531], [-4.644, 4.576, 20.543], [-10.769, 0.949, 21.678], [-9.236, 3.669, 21.67], [-13.852, 0.948, 21.684], [-12.308, 3.668, 21.683], [-1.56, 0.948, 21.684], [-15.398, 3.668, 21.682], [-4.643, 0.948, 21.679], [-3.104, 3.669, 21.684], [-7.706, 0.949, 21.665], [-6.176, 3.669, 21.67], [-9.234, 0.04, 22.807], [-7.706, 2.761, 22.805], [-12.309, 0.039, 22.814], [-10.768, 2.76, 22.813], [-15.399, 0.038, 22.813], [-13.854, 2.758, 22.816], [-3.103, 0.04, 22.818], [-1.559, 2.759, 22.814], [-6.179, 0.04, 22.808], [-4.644, 2.76, 22.813], [-9.222, 1.851, 25.087], [-7.71, 4.577, 25.094], [-12.303, 1.843, 25.065], [-10.752, 4.58, 25.074], [-15.404, 1.84, 25.059], [-13.848, 4.561, 25.06], [-3.109, 1.851, 25.066], [-1.56, 4.556, 25.062], [-6.194, 1.854, 25.086], [-4.664, 4.578, 25.074]]}, "structure_relaxed_in_r2scan": {"lattice_angstrom": [[0.0, 5.44, 0.0], [-15.386, 0.0, 0.0], [5.765, 1.083, 43.395]], "species": ["Ti", "Ti", "Ti", "Ti", "Ti", "Ti", "Ti", "Ti", "Ti", "Ti", "C", "C", "C", "C", "C", "C", "C", "C", "C", "C", "Ti", "Ti", "Ti", "Ti", "Ti", "Ti", "Ti", "Ti", "Ti", "Ti", "Si", "Si", "Si", "Si", "Si", "Si", "Si", "Si", "Ti", "Si", "Si", "Si", "Si", "Si", "Si", "Si", "Si", "Si", "Si", "Si", "Si", "Si", "Si", "Si", "Si", "Si", "Si", "Si", "Si", "Si", "Si", "Si", "Si", "Si", "Si", "Si", "Si", "Si", "Si", "Si", "Si", "Si", "Si", "Si", "Si", "Si", "Si", "Si", "Si", "Si", "Si", "Si", "Si", "Si", "Si", "Si", "Si", "Si", "Si", "Si", "Si", "Si", "Si", "Si", "Si", "Si", "Si", "Si", "Si", "Si", "Si", "Si", "Si", "Si", "Si", "Si", "Si", "Si", "Si", "Si", "Si", "Si", "Si", "Si", "Si", "Si", "Si", "Si", "Si", "Si", "Si", "Si", "Si", "Si", "Si", "Si", "Si", "Ti", "Si", "Si", "Si", "Si", "Si", "Si", "Si", "Si", "Si", "Ti", "Ti", "Ti", "Ti", "Ti", "Ti", "Ti", "Ti", "Ti", "Ti", "C", "C", "C", "C", "C", "C", "C", "C", "C", "C", "Ti", "Ti", "Ti", "Ti", "Ti", "Ti", "Ti", "Ti", "Ti", "Ti", "Al", "Al", "Al", "Al", "Al", "Al", "Al", "Al", "Al", "Al", "Ti", "Ti", "Ti", "Ti", "Ti", "Ti", "Ti", "Ti", "Ti", "Ti", "C", "C", "C", "C", "C", "C", "C", "C", "C", "C", "Ti", "Ti", "Ti", "Ti", "Ti", "Ti", "Ti", "Ti", "Ti", "Ti", "Al", "Al", "Al", "Al", "Al", "Al", "Al", "Al", "Al", "Al"], "cartesian_positions_angstrom": [[-8.853, 4.396, -16.072], [-4.236, 1.648, -16.083], [-2.691, 4.405, -16.067], [-5.773, 4.37, -16.07], [-1.14, 1.678, -16.052], [-7.312, 1.654, -16.06], [-10.416, 1.697, -16.034], [-15.0, 4.439, -16.02], [-11.949, 4.436, -16.014], [-13.466, 1.708, -15.982], [-2.702, 2.558, -14.984], [-8.856, 2.58, -14.962], [-5.775, 2.565, -14.966], [-4.244, 5.275, -14.961], [-7.283, 5.268, -14.964], [-10.39, 5.336, -14.931], [-1.17, 5.348, -14.887], [-15.013, 2.605, -14.875], [-11.933, 2.615, -14.863], [-13.474, 5.368, -14.844], [-1.195, 3.521, -13.855], [-10.356, 3.542, -13.796], [-4.22, 3.436, -13.821], [-8.807, 0.73, -13.795], [-2.731, 0.786, -13.793], [-7.343, 3.445, -13.782], [-13.488, 3.574, -13.75], [-5.743, 0.758, -13.779], [-15.04, 0.79, -13.698], [-11.895, 0.789, -13.676], [-9.645, 2.111, -11.835], [-1.701, 2.273, -11.79], [-6.878, 4.906, -11.746], [-11.9, 4.237, -11.788], [-4.454, 4.828, -11.705], [-5.726, 2.728, -11.715], [-15.282, 3.982, -11.673], [-13.456, 2.326, -11.584], [-9.499, 4.901, -11.374], [-15.36, 5.306, -9.678], [-1.851, 1.326, -9.662], [-11.542, 5.292, -9.629], [-9.667, 1.414, -9.624], [-3.878, 0.15, -9.585], [-5.747, 1.596, -9.602], [-13.441, 1.238, -9.554], [-7.62, 0.144, -9.562], [-1.909, 2.715, -7.74], [-3.819, 4.131, -7.725], [-7.688, 4.132, -7.7], [-13.474, 2.653, -7.669], [-9.602, 2.729, -7.672], [-15.371, 4.043, -7.696], [-11.56, 4.012, -7.671], [-5.757, 2.824, -7.643], [-13.468, 1.328, -5.745], [-9.616, 1.351, -5.762], [-5.759, 1.374, -5.78], [-1.917, 1.375, -5.788], [-11.54, -0.017, -5.775], [-7.692, 0.018, -5.76], [-3.827, 0.012, -5.776], [-0.008, -0.016, -5.781], [-11.539, 4.08, -3.846], [-7.693, 4.08, -3.846], [-3.846, 4.08, -3.846], [0.0, 4.08, -3.846], [-9.616, 2.72, -3.846], [-5.77, 2.72, -3.846], [-1.923, 2.72, -3.846], [-13.462, 2.72, -3.846], [-9.616, 1.36, -1.923], [-5.77, 1.36, -1.923], [-1.923, 1.36, -1.923], [-13.462, 1.36, -1.923], [-7.693, 0.0, -1.923], [-3.846, 0.0, -1.923], [0.0, 0.0, -1.923], [-11.539, 0.0, -1.923], [-7.693, 4.08, 0.0], [-3.846, 4.08, 0.0], [0.0, 4.08, 0.0], [-11.539, 4.08, 0.0], [-5.77, 2.72, 0.0], [-1.923, 2.72, 0.0], [-13.462, 2.72, 0.0], [-9.616, 2.72, 0.0], [-5.77, 1.36, 1.923], [-1.923, 1.36, 1.923], [-13.462, 1.36, 1.923], [-9.616, 1.36, 1.923], [-3.846, 0.0, 1.923], [0.0, 0.0, 1.923], [-11.539, 0.0, 1.923], [-7.693, 0.0, 1.923], [-3.846, 4.08, 3.846], [0.0, 4.08, 3.846], [-11.539, 4.08, 3.846], [-7.693, 4.08, 3.846], [-1.923, 2.72, 3.846], [-13.462, 2.72, 3.846], [-9.616, 2.72, 3.846], [-5.77, 2.72, 3.846], [-1.91, 1.373, 5.798], [-13.481, 1.374, 5.798], [-9.622, 1.343, 5.744], [-5.769, 1.343, 5.744], [-0.002, -0.015, 5.83], [-11.556, 0.009, 5.759], [-7.695, 0.005, 5.739], [-3.834, 0.008, 5.759], [-7.697, 4.066, 7.628], [-11.518, 4.058, 7.649], [-3.876, 4.057, 7.648], [-9.607, 2.712, 7.64], [-5.788, 2.712, 7.64], [-13.453, 2.722, 7.749], [-1.94, 2.721, 7.747], [-15.39, 4.088, 7.826], [-7.699, 0.005, 9.514], [-3.938, 5.388, 9.564], [-11.461, 5.389, 9.564], [-5.809, 1.384, 9.568], [-9.59, 1.385, 9.568], [-2.007, 1.311, 9.654], [-13.392, 1.312, 9.656], [-0.013, 5.122, 10.005], [-15.391, 1.999, 11.406], [-7.7, 4.289, 11.539], [-9.421, 2.577, 11.595], [-5.981, 2.576, 11.595], [-11.404, 4.229, 11.605], [-3.996, 4.228, 11.605], [-2.682, 2.113, 11.769], [-12.716, 2.115, 11.769], [-14.018, 4.368, 11.839], [-1.382, 4.365, 11.839], [-6.126, 0.04, 13.613], [-9.277, 0.04, 13.613], [-7.701, 2.749, 13.641], [-12.411, 0.068, 13.734], [-4.514, 2.744, 13.712], [-2.992, 0.068, 13.733], [-10.888, 2.744, 13.713], [-15.394, 0.05, 13.884], [-13.951, 2.748, 13.91], [-1.451, 2.746, 13.911], [-7.701, 0.933, 14.719], [-6.146, 3.684, 14.768], [-9.257, 3.684, 14.768], [-4.61, 0.941, 14.808], [-10.792, 0.941, 14.808], [-3.059, 3.681, 14.933], [-12.343, 3.682, 14.934], [-13.864, 0.945, 15.01], [-1.539, 0.944, 15.01], [-15.394, 3.693, 15.079], [-7.701, 4.586, 15.892], [-6.174, 1.856, 15.91], [-9.228, 1.856, 15.91], [-4.647, 4.587, 15.961], [-10.755, 4.588, 15.961], [-12.283, 1.851, 16.05], [-3.12, 1.851, 16.05], [-13.827, 4.588, 16.129], [-1.576, 4.587, 16.129], [-15.394, 1.844, 16.175], [-9.221, 0.08, 18.227], [-7.702, 2.794, 18.216], [-12.26, 0.076, 18.3], [-10.734, 2.797, 18.257], [-15.396, 0.041, 18.349], [-13.813, 2.769, 18.335], [-3.146, 0.076, 18.3], [-1.592, 2.769, 18.335], [-6.183, 0.08, 18.227], [-4.67, 2.797, 18.258], [-9.238, 1.86, 20.536], [-7.703, 4.581, 20.531], [-12.308, 1.859, 20.558], [-10.772, 4.579, 20.546], [-15.397, 1.858, 20.56], [-13.85, 4.578, 20.561], [-3.1, 1.859, 20.558], [-1.558, 4.579, 20.561], [-6.169, 1.861, 20.537], [-4.635, 4.58, 20.546], [-10.769, 0.953, 21.68], [-9.235, 3.674, 21.67], [-13.852, 0.953, 21.689], [-12.308, 3.672, 21.687], [-1.556, 0.953, 21.69], [-15.397, 3.672, 21.688], [-4.638, 0.953, 21.681], [-3.1, 3.673, 21.687], [-7.703, 0.954, 21.667], [-6.172, 3.674, 21.671], [-9.233, 0.047, 22.807], [-7.703, 2.768, 22.804], [-12.308, 0.045, 22.817], [-10.767, 2.766, 22.814], [-15.397, 0.044, 22.82], [-13.854, 2.765, 22.821], [-3.099, 0.047, 22.821], [-1.556, 2.766, 22.819], [-6.174, 0.048, 22.809], [-4.639, 2.767, 22.815], [-9.212, 1.845, 25.092], [-7.709, 4.556, 25.098], [-12.292, 1.837, 25.071], [-10.745, 4.571, 25.082], [-15.408, 1.823, 25.065], [-13.844, 4.552, 25.067], [-3.111, 1.847, 25.077], [-1.555, 4.546, 25.068], [-6.188, 1.848, 25.094], [-4.66, 4.569, 25.082]]}}], "notes_on_the_results": {"notes": ["a negative interface energy may mean that the two crystals gain by reacting, or may come from where a free chemical potential was put in its range. The barrier is that of the arrangements found, and another search could give a different one", "the search could add or remove atoms at the chemical potentials given, as if from a reservoir, and the interface energy includes what that gained; had the two crystals been their only source, with pure elements left over, the same cells would give 1.07 J/m², or less if those elements reacted in turn"]}, "run_times": ["structure search with the learned potential PET-MAD, 3 runs (170 to 228 atoms): 964 to 1,340 s each on 16 vCPUs (AMD EPYC, Intel Xeon).", "r²SCAN relaxation in our DFT code (217 atoms): 476 s on 16 vCPUs (AMD EPYC).", "r²SCAN single point in our DFT code (217 atoms): 1,539 s on 16 vCPUs (AMD EPYC)."]}